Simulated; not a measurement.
{"formula": "CsMg2Hg2As3", "space_group": "P-4m2", "property": "spin–orbit splittings at the band edges", "method": {"name": "r²SCAN with spin–orbit coupling", "program": "dft", "known_error": "In our tests on 11 semiconductors with no atom heavier than tellurium, r²SCAN's split-off energies were typically 5% under the measured ones (in Carrier and Wei, arXiv:cond-mat/0403409), while its gaps are usually too narrow, and its spin splittings have had only one test against measurement (Sakano et al., arXiv:1205.3005)."}, "notes": ["The bands, and so the gap, were made self-consistent with spin–orbit coupling, with no atom moved.", "Coordinates of k are in the reciprocal axes of the conventional cell.", "The remaining notes are on the crystal's structure and ground state.", "Without spin–orbit coupling, a narrow gap in r²SCAN+rVV10 of a compound of Sb, Te, Hg or Tl can be too wide as well as too narrow."], "structure": {"cell": {"a": 4.459, "c": 10.755}, "sites": [["Cs", "1a", 0, 0, 0], ["Mg", "2g", 0, 0.5, 0.3434], ["Hg", "2g", 0, 0.5, 0.6684], ["As", "1d", 0, 0, 0.5], ["As", "2f", 0.5, 0.5, 0.201]], "relaxed_in": "r²SCAN+rVV10", "starting_structure": "a calculated one from the Open Quantum Materials Database"}, "values": {"r²SCAN_gap_without_the_coupling_eV": 0.63, "r²SCAN_gap_with_the_coupling_eV": 0.56, "valence_top_at": "near k = (0.01, 0, 0)", "conduction_bottom_at": "Γ", "valence_split_off_energy_eV": 0.21, "valence_spin_splitting_meV": 10, "valence_spin_splitting_coefficient_α_eV_Å": 0.54, "conduction_spin_splitting_meV": 0, "conduction_spin_splitting_coefficient_α_eV_Å": 0.22}, "ground_state": {"method": "r²SCAN+rVV10", "program": "dft", "energy_above_hull_meV_per_atom": 58, "magnetic_order": "none"}, "notes_on_the_results": {"notes": ["Without the coupling, the valence edge at Γ has three levels within 23 meV. With it, the second pair of levels there lies 18 meV lower than the first, and the third 218 meV lower. That fits one threefold level which the crystal field has split, with a split-off energy of 208 meV, though the levels' orbitals weren't examined.", "Without the coupling, the conduction edge isn't a threefold level that lies clear of the other bands, so it gets no split-off energy.", "Spins at the valence edge: the band's two branches lie 9.8 meV apart. The edge lies 0.011 Å⁻¹ from Γ, where time reversal makes them meet, and 2.9 meV higher than the band there. Near Γ they part by 2αk, with a linear coefficient α of 0.54 eV Å across [0 0 1] and next to nothing along it. The two branches carry next to no spin. What they have is about 1% of a full spin, and its share on one axis, 50%, doesn't count.", "Spins at the conduction edge: the band's two branches lie within 1 meV of each other. Near Γ they part by 2αk, with a linear coefficient α of 0.22 eV Å across [0 0 1] and next to nothing along it. The spins turn the opposite way to k as k goes round the point, in Dresselhaus's pattern. Their component along any one axis makes up at most 50% of their squared length, with each direction of k weighted by its splitting squared. Rashba's pattern makes up 0% of the spins' squared length, with the same weights."]}, "run_times": {"this_property": ["r²SCAN single point, 2 runs (8 atoms): 3 s (75 k-points) and 7 s (196 k-points) on 4 vCPUs (AMD EPYC).", "r²SCAN single point with band energies, 2 runs (8 atoms, 100 k-points): 4 s (bands at 3 k-points) and 10 s (bands at 72 k-points) on 4 vCPUs (AMD EPYC).", "r²SCAN+SOC single point with band energies (8 atoms, 72 k-points, with a search for the band edges over many further k-points): 24 s on 16 vCPUs (AMD EPYC).", "Together these used 8.0 vCPU-minutes."]}}